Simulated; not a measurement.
{"formula": "CaCo2Ge2", "space_group": "P4/nmm", "property": "orbital make-up of the electronic states", "method": {"name": "r²SCAN, with Löwdin's projections of the states", "program": "our DFT code", "known_error": "In our tests on 61 crystals, our DFT code and VASP agreed within 0.05 eV on a centre and 1 point on a share nine times in ten, but another choice of orbitals often changes a share by 10 to 60% of itself, and typically moves a centre by 0.1 eV, or by 0.3 for an early metal's d and 0.7 for a metal's p."}, "notes": ["Our DFT code projects the states on free atoms' orbitals, made orthogonal by Löwdin's method, and our own script averages over energy, so counts and shares are approximate.", "A shell's centre is the mean energy of the middle 80% of its filled states, over all its element's atoms, and its marks are the means around their 10% and 90% points. Its count includes its share of the bonds, so a formally empty shell has one too.", "Energies are from the Fermi level, and states are counted down to −12 eV, or −17 for Ge 4s and Ge 4p. A shell may have gaps between its marks, so its centre is a mean and needn't be a level. Weight in a distant band can pull a mark far out, and the centre too.", "Densities of states are of both spins, and are converged to about 5%, except beside narrow peaks and in dips. Those at the Fermi level are averaged over about 0.1 eV, so beside a steep edge they take in its tail.", "The rest of the states lies in shells that aren't named, such as most elements' outer s, or in no orbital, as between the atoms. Most metals' empty p shells aren't projected on, so their neighbours' counts and shares take in part of that weight.", "The empty d shell of Ca is projected on for the shares, and not for the counts.", "The d shell of Ca is wide enough to take in part of the neighbours' states, so its weight at the Fermi level can be too high.", "The remaining notes are on the crystal's structure and ground state.", "r²SCAN puts the magnetic metals Cr, Fe and Co too low in energy beside many of their compounds, so one that has been made can seem unstable, most of all where that element is among its competing phases.", "r²SCAN can give a metal moments that are too large, or that the real one lacks, and can choose the wrong order."], "caution": "The crystal's structure or ground state is in some doubt; see the notes after the results.", "structure": {"origin_choice": 2, "cell": {"a": 4.072, "c": 9.679}, "sites": [["Ca", "2c", 0.25, 0.25, 0.2494], ["Co", "2a", 0.75, 0.25, 0], ["Co", "2c", 0.25, 0.25, 0.6252], ["Ge", "2b", 0.75, 0.25, 0.5], ["Ge", "2c", 0.25, 0.25, 0.8716]], "relaxed_in": "r²SCAN", "starting_structure": "a calculated one from the Alexandria database"}, "values": {"filled_shells": {"Co 3d": {"electrons_per_atom": 8.0, "centre_eV": -1.76, "lower_mark_eV": -3.5, "upper_mark_eV": -0.6}, "Ge 4s": {"electrons_per_atom": 1.5, "centre_eV": -9.0, "lower_mark_eV": -10.9, "upper_mark_eV": -4.6}, "Ge 4p": {"electrons_per_atom": 3.2, "centre_eV": -3.32, "lower_mark_eV": -6.0, "upper_mark_eV": -1.1}}, "states_at_the_fermi_level_per_eV_per_atom": 0.62, "mean_states_per_eV_per_atom_in_ranges_from_the_fermi_level": {"−1.5 to 0 eV": 1.27, "−0.3 to 0 eV": 0.6, "0 to 0.3 eV": 0.64, "0 to 1.5 eV": 0.55}, "shares_at_the_fermi_level_percent": {"Co 3d": 58, "Ge 4p": 23, "Ca 3d": 11, "Ge 4s": 3, "the rest": 6}, "states_at_the_fermi_level_per_eV_per_atom_of_its_element": {"Ca 3d": 0.33, "Co 3d": 0.9, "Ge 4s": 0.04, "Ge 4p": 0.35}}, "ground_state": {"method": "r²SCAN", "program": "our DFT code", "energy_above_hull_meV_per_atom": 100, "magnetic_order": "antiferromagnetic"}, "notes_on_the_results": {"notes": ["Within 1.5 eV of the Fermi level the density of states, per eV and atom and averaged over about 0.1 eV, is highest (2.79) at −1.15 eV. It stays above half of that from −1.48 to −0.93 eV. Within 1.5 eV of the Fermi level it is lowest (0.43) at +1.45 eV.", "The remaining notes are on the crystal's structure and ground state.", "The crystal lies 100 meV per atom above another structure of this formula, one from the Materials Project in space group I4/mmm.", "In its magnetic order, a distortion strains the crystal by up to 0.2%, which is averaged out in the structure that is given."]}, "run_times": {"this_property": ["Our DFT code, r²SCAN single point with density of states, 2 runs (20 atoms, 7×7×7 k-mesh, 12×12×12 k-mesh for the density of states, spin-polarised): 8.3 to 11 min each on 32 vCPUs (Intel Xeon).", "Of these, the runs added for the analysis of the shells (methods run: r²SCAN) used 4.4 vCPU-hours.", "Of these, the runs added for the analysis of the Fermi level (methods run: r²SCAN) used 5.9 vCPU-hours.", "A calculation may also rest on runs that weren't added for it."]}}